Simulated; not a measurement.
{"step": "SiI3* → SiI2* + I*", "face": "C54-TiSi₂(131)", "about": "Part of a network of reactions for the thermal atomic layer deposition of TiSi2 on itself. The slab was cut from the crystal at rev-vdW-DF2's lattice (a = 4.805, b = 8.267, c = 8.541 Å), and is 7.5 Å thick, with its lowest 50% of atoms held and Si and Ti outermost. In rev-vdW-DF2 its surface energy is 10% above that of the lowest face that was tried, (111), at chemical potentials midway between those of the film's equilibria with its two neighbouring solids. In rev-vdW-DF2's tests of this slab with Cl, CO and an adatom, a finer k-mesh than the energies' moved an energy of adsorption by up to 0.01 eV (0.8%), a wider cell (where the site was the same) by 0.008 eV (0.5%), and more held layers by 0.01 eV (0.7%), where the percentages are of those energies' mean size. By rev-vdW-DF2's static energies this ending would take up more Si even at the film's Si-poor limit, so a lone fragment here binds to a face that would probably be partly covered. The film is taken to be this form of the crystal, though it may grow in another, or be amorphous.", "method": "Plane-wave PAW DFT in our DFT code. rev-vdW-DF2 made the structures and vibrations, from starts that learned potentials proposed, and r²SCAN+rVV10, optB88-vdW and RPBE are single points on those structures. optB88-vdW is close kin to rev-vdW-DF2, so their agreement shows little, and RPBE has no dispersion, so it binds large fragments too weakly. A star marks what is adsorbed. Each fragment is alone in its cell on a clean face, where a film that grows is crowded and rough. Energies are electronic, with no zero-point energy unless they say so. The slab is Ti24Si48, with its lowest 36 atoms held, in a cell of 1.11 nm² by 25 Å, with a dipole correction. Its k-mesh is 2×2 shifted for structures and 3×3 shifted for energies, which are extrapolated from a Gaussian smearing of 0.2 eV. Each energy had a search for lower electronic states. rev-vdW-DF2's also tested for a magnet, and the other methods have spin only where it found one. Wavenumbers are with the slab held still, so by the reduced mass the stretch of a bond to one of its atoms is too low, by up to about half where that atom is much the lighter. Reactants and products are each at their lowest found, and apart, from runs that aren't among those timed here. Atoms count as bonded within 1.22 times the sum of their covalent radii plus 0.1 Å, and hollows of different stacking aren't told apart.", "search": "The learned potential PET-MAD began 18 scans and 40 guesses with the bonds half made, and refined the lowest, which it also tried at 24 other places. Another learned potential climbed from 32 copies of the lowest tops. A second search began from a low pose of SiI3* that DFT had relaxed. DFT tried 4 of the lowest paths, and a lower one may exist. Moves between sites and conformers are taken to be faster than the step. One calculator jumped between all these structures, which is the likely cause of any warning on its trajectory's energy.", "known_errors": ["Against 15 barriers of small molecules on Ru, Rh, Ir and NiAl, derived from measurements (three are those of functionals that match molecular beams, one of them RPBE), the mean absolute error was 0.41 eV (46% of the mean size) in rev-vdW-DF2, 0.50 (55%) in r²SCAN+rVV10, 0.35 (39%) in optB88-vdW and 0.16 (18%) in RPBE. On average rev-vdW-DF2 put the 7 from the gas 0.56 eV (77%) too low, the 5 splittings on the surface 0.29 eV (31%) too low and the 3 recombinations 0.28 eV (22%) too high. In rev-vdW-DF2, 29 differences between them of over 0.2 eV (0.87 on average) were 58% off, and 86% had the right sign. So rev-vdW-DF2 missed our pass mark (0.2 eV and 25%, with differences under 50% off and 85% right in sign). RPBE met it. Trends between faces are barely tested. No measured case had a halogen, a precursor or a large ligand, or was on Mo or a silicide.", "A random 162 steps were searched again on PET-MAD alone, about three times as hard and from another seed. In rev-vdW-DF2 its top was over 0.1 eV lower (about 14% of a typical barrier) in 24, and that much higher in 11. Only 10 of the lower ones were converged saddles that lead to the products, and those were at most 0.5 eV lower.", "As a test of the program alone, VASP made r²SCAN+rVV10 single points on the same structures for 1099 steps of smaller fragments without spin. Its barriers differed from our DFT code's by a mean 0.004 eV (0.6% of their mean size), and by at most 0.03."], "outcome": "The top is a saddle that was converged on DFT's forces, with a negative curvature along its mode. DFT relaxations from its two sides gave the structures before and after it. Those could stop at 0.05 eV/Å, so either may be a shelf and no true minimum.", "top_above_the_reactants_eV": {"rev-vdW-DF2": 0.03, "r²SCAN+rVV10": 0.05, "optB88-vdW": 0.02, "RPBE": 0.04, "range": "0.03 eV, of values near zero (0.03 eV without RPBE)"}, "reaction_energy_eV": {"rev-vdW-DF2": -0.37, "r²SCAN+rVV10": -0.46, "optB88-vdW": -0.44, "RPBE": -0.53, "range": "0.16 eV, 36% of their mean size (0.09 eV without RPBE)", "signs": "agree"}, "rates": {"about": "By transition-state theory, at kT/h over the highest in free energy of the top and the two sides, with no tunnelling, diffusion or count of equivalent paths. Where two fragments meet, a constant is per site, and is to be multiplied by both coverages. The adsorbate's atoms vibrate harmonically on a rigid slab, with imaginary modes and those under 50 cm⁻¹ raised to that, which understates the entropy of what is loosely bound.", "°C": [200, 300, 400], "forward": {"rev-vdW-DF2_zero_point_change_to_the_top_eV": -0.01, "rev-vdW-DF2_prefactor_over_the_top_at_300_°C_per_s": "2.4e+12", "log10_rate_constant_per_s": {"rev-vdW-DF2": [12.1, 12.2, 12.2], "r²SCAN+rVV10": [11.9, 12.0, 12.1], "optB88-vdW": [12.3, 12.3, 12.3], "RPBE": [12.0, 12.1, 12.1], "range": [0.4, 0.3, 0.2], "range_without_RPBE": [0.4, 0.3, 0.2]}}, "backward": {"rev-vdW-DF2_zero_point_change_to_the_top_eV": -0.01, "rev-vdW-DF2_prefactor_over_the_top_at_300_°C_per_s": "3.3e+12", "log10_rate_constant_per_s": {"rev-vdW-DF2": [8.4, 9.1, 9.6], "r²SCAN+rVV10": [7.2, 8.2, 8.8], "optB88-vdW": [7.8, 8.6, 9.2], "RPBE": [6.6, 7.7, 8.4], "range": [1.8, 1.4, 1.2], "range_without_RPBE": [1.2, 0.9, 0.8]}}}, "in_rev-vdW-DF2": {"apart": {"SiI3*": "I to 1 Ti (×2); Si to 1 Si and 2 Ti", "I*": "I to 1 Ti", "SiI2*": "Si to 1 Si and 1 Ti; I to 1 Ti"}, "along_the_path": {"before": {"eV_against_the_top_on_the_structures_mesh": -0.03, "parting_I1–Si2_Å": 2.77, "bonded": "I to 1 Ti (×2); Si to 1 Si and 2 Ti"}, "top": {"eV_against_the_top_on_the_structures_mesh": 0.0, "parting_I1–Si2_Å": 3.16, "bonded": "I to 1 Ti (×2); Si to 2 Ti"}, "after": {"eV_against_the_top_on_the_structures_mesh": -0.29, "parting_I1–Si2_Å": 5.12, "bonded": "I to 1 Ti (×2); Si to 1 Si and 1 Ti"}}, "at_the_top": {"bonds_to_the_slab_Å": {"I1–Ti(s)": [2.74], "Si2–Ti(s)": [2.47, 3.16], "I3–Ti(s)": [2.74]}, "own_bonds_Å": {"Si2–I3": 2.79, "Si2–I4": 2.5}, "bader_charge_e": -0.81, "bader_charges_e": {"I1": -0.45, "Si2": 0.46, "I3": -0.41, "I4": -0.41}, "work_function_eV": {"clean": 4.38, "with_it": 4.83}, "d_band_centre_of_the_bonded_atoms_when_clean_eV": 1.04, "largest_move_of_a_slab_atom_Å": 0.13, "wavenumbers_cm-1": "55i 20 28 31 46 63 78 91 108 118 189 359", "structure_Å": "I1 0.00 0.00 2.59; Si2 3.04 0.27 1.77; I3 2.76 2.87 2.75; I4 4.08 -0.76 3.80; Ti(s) -0.99 -0.37 0.06; Ti(s) 3.54 -0.11 -0.61; Ti(s) 2.64 2.86 0.01"}}, "run_times": ["a search for a fragment's poses with the learned potential PET-MAD (76 atoms): 366 s on 16 vCPUs (Intel Xeon).", "a search for a step's saddles with the learned potential PET-MAD, 2 runs (76 atoms): 787 to 1,698 s each on 16 vCPUs (AMD EPYC, Intel Xeon).", "rev-vdW-DF2 search for a saddle and its ends in our DFT code, with the learned potential PET-MAD choosing the steps, 3 runs (76 atoms): 168 to 2,151 s each on 16 vCPUs (AMD EPYC).", "rev-vdW-DF2 relaxation of a slab in our DFT code (72 atoms): 31 s on 16 vCPUs (AMD EPYC).", "rev-vdW-DF2 single point on a slab in our DFT code, with a search for lower electronic states, 3 runs (72 to 76 atoms): 14 to 344 s each on 16 vCPUs (AMD EPYC).", "r²SCAN+rVV10 single point on a slab in our DFT code, with a search for lower electronic states, 2 runs (72 to 76 atoms): 104 to 192 s each on 16 vCPUs (AMD EPYC, Intel Xeon).", "optB88-vdW single point on a slab in our DFT code, with a search for lower electronic states, 2 runs (72 to 76 atoms): 31 to 36 s each on 16 vCPUs (AMD EPYC).", "RPBE single point on a slab in our DFT code, with a search for lower electronic states, 2 runs (72 to 76 atoms): 35 to 40 s each on 16 vCPUs (AMD EPYC, Intel Xeon).", "searches for saddles and their ends with a learned potential, and not DFT (76 atoms): 8 s on one shared H100.", "rev-vdW-DF2 force constants of an adsorbate by finite differences in our DFT code (76 atoms): 332 s on 16 vCPUs (Intel Xeon)."]}